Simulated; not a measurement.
{"formula": "Ni12GaB5", "space_group": "Immm", "property": "Bader charges", "method": {"name": "r²SCAN, with Bader's analysis of the density", "program": "our DFT code", "known_error": "In our tests on over 100 crystals, our DFT code's and VASP's mean charges of an element differed by 0.01 e in the median, and by about 0.3 e at most, in perchlorates, where our DFT code's match a calculation with all the electrons."}, "notes": ["Sites are numbered by element in the order of the structure's list, and are given only where an element's atoms differ by 0.05 e or more.", "A Bader charge is not an oxidation state: in a salt it's usually smaller, and in an alloy it also counts how the atoms share the space.", "Our own script averages the atoms' charges, and gives any maximum of the density on a bond between two like atoms of a non-metal or metalloid to those atoms.", "Electrons between the atoms, as in an electride, count as an atom's unless the density has a maximum there."], "structure": {"cell": {"a": 6.63, "b": 6.661, "c": 7.471}, "sites": [["Ni", "8l", 0, 0.1864, 0.2743], ["Ni", "8m", 0.3122, 0, 0.1764], ["Ni", "8n", 0.2162, 0.3173, 0], ["Ga", "2a", 0, 0, 0], ["B", "2c", 0.5, 0.5, 0], ["B", "4h", 0, 0.3492, 0.5], ["B", "4j", 0.5, 0, 0.3811]], "relaxed_in": "r²SCAN", "starting_structure": "a calculated one from the Alexandria database"}, "values": {"mean_charges_e": {"Ni": 0.05, "Ga": 0.29, "B": -0.18}, "charges_of_unlike_sites_e": {"Ni1": 0.0, "Ni2": 0.03, "Ni3": 0.12, "B1": -0.11, "B2": -0.17, "B3": -0.24}, "mean_basin_volumes_Å3": {"Ni": 10.0, "Ga": 10.9, "B": 6.8}}, "ground_state": {"method": "r²SCAN", "program": "our DFT code", "energy_above_hull_meV_per_atom": 39, "magnetic_order": "none"}, "run_times": {"this_property": ["Our DFT code, r²SCAN single point with Bader charges (18 atoms, 8×8×8 k-mesh): 30 s on 16 vCPUs (AMD EPYC)."]}}